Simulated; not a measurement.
{"formula": "Cs3TlCo2F8", "space_group": "P-3m1", "property": "magnetic ground state among collinear orders", "method": {"name": "r²SCAN+U (U = 2.3 eV on Co)", "program": "dft", "known_error": "On oxides and halides with a U in our tests, it told rightly whether a magnet has a net moment or is an antiferromagnet in 158 of 184, missed measured ordered moments by 0.3 μB on average, and gave an order to 10 of 11 that really have none. Its competing phases and elements may have used any of our builds. Put on one zero, their energies agreed within 0.13 meV per atom in nine of ten, but about one magnetic run in fifty ended in another state."}, "notes": ["The moments are spins alone, and a site's is that within a sphere whose radius is about 0.4 of its atom's shortest bond.", "A label such as F1 counts that element's sites, in the structure's order.", "The values with spin–orbit coupling rest on a further run, with no atom moved and the spins started along c. All the others leave it out.", "In our tests on five chlorides and bromides, the gap in r²SCAN with a U was up to 1.5 eV too narrow. We have tested no fluoride, whose gap may be several eV too narrow."], "caution": "Some of these results are doubtful; see the notes after them.", "values": {"magnetic_order": "antiferromagnetic", "kind_of_order_is_decided_in_this_method": true, "net_moment_μB_per_formula_unit": 0.0, "site_moments_μB": {"Co": [2.49, -2.49], "F1": [0.05, -0.05], "F2": [0.04, -0.04]}, "with_spin_orbit": {"sizes_of_spin_moments_μB": {"Co": 2.49}}, "without_it_on_the_same_k_points": {"sizes_of_spin_moments_μB": {"Co": 2.49}}, "list_of_orders": [{"order": "the ground state's order (spins opposed in all of the Co–Co pairs at 4.97 Å and all at 6.39 Å)", "energy_meV_per_magnetic_atom": -0.7}, {"order": "spins opposed in none of the Co–Co pairs at 4.97 Å and all at 6.39 Å", "energy_meV_per_magnetic_atom": -0.6}, {"order": "spins opposed in 2/3 of the Co–Co pairs at 4.97 Å and 1/3 at 6.39 Å", "energy_meV_per_magnetic_atom": -0.5}, {"order": "spins opposed in 1/3 of the Co–Co pairs at 4.97 Å and 1/3 at 6.39 Å", "energy_meV_per_magnetic_atom": -0.5}, {"order": "parallel spins", "energy_meV_per_magnetic_atom": 0}]}, "structure": {"cell": {"a": 6.461, "c": 8.469}, "sites": [["Cs", "1a", 0, 0, 0], ["Cs", "2d", "1/3", "2/3", 0.3538], ["Tl", "1b", 0, 0, 0.5], ["Co", "2d", "1/3", "2/3", 0.806], ["F", "2d", "1/3", "2/3", 0.0279], ["F", "6i", 0.1779, 0.8221, 0.7076]], "relaxed_in": "r²SCAN+U (U = 2.3 eV on Co)", "starting_structure": "a calculated one from the Alexandria database"}, "ground_state": {"method": "r²SCAN+U", "program": "dft", "energy_above_hull_meV_per_atom": 86}, "notes_on_the_results": {"notes": ["By their coarse meshes of k-points, the list's energies can be several meV off.", "The lowest orders that were compared lie within 1 meV per magnetic atom of each other, so in this method the crystal would order only below about 10 K, if at all, unless other pairs of spins couple more strongly.", "Spins are opposed in all of the Co–Co pairs at 4.97 Å and in all at 6.39 Å. The spins form alternating (001) layers, 3.3 to 5.2 Å apart.", "This is the lowest state found from nine collinear starts. The list's distances and energies, per Co, are from rougher runs with fewer k-points, on the structure relaxed from parallel spins. With the full k-points, and relaxed only where that promised a gain, this state lies 0.7 meV per Co below parallel spins. Relaxing this order promised next to no gain, so its structure is the one to which the parallel start relaxed. The list leaves out further states, from −0.1 up.", "The electrons with a U may settle in several states, and this is the lowest that a search found in this cell."]}}